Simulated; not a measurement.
{"formula": "Zr3Ti3N", "space_group": "Fd-3m", "property": "relaxed structure and formation energy", "method": {"name": "r²SCAN", "program": "dft", "known_error": "On alloys and other crystals with few anions or none in our tests, it missed measured formation enthalpies by 0.05 eV per atom and volumes by 1.5% on average. Its competing phases and elements may have used any of our builds. Put on one zero, their energies agreed within 0.13 meV per atom in nine of ten, but about one magnetic run in fifty ended in another state."}, "notes": ["A learned potential took the relaxation's first steps, and DFT finished it. No distortion of lower symmetry was looked for, except any that an order of spins or orbitals brings, so the crystal may be unstable against one.", "The hull is built from a list of measured and predicted phases of these elements, in the same method. Most of those were relaxed by a learned potential and then loosely by DFT, which in a few left the potential's cell as it was.", "In our tests the cohesive energies of 22 transition metals missed by 0.4 eV per atom on average, and a compound carries its elements' errors in proportion.", "The states at the Fermi level are averaged over about 0.1 eV.", "A label such as Ti1 counts that element's sites, in the structure's order.", "The formation energy is relative to ω-Zr (lower in r²SCAN than its usual form), ω-Ti (lower in r²SCAN than its usual form) and N₂ molecules.", "Our list of phases has no other structure of this formula, so none was compared.", "r²SCAN can give a metal moments that are too large, or that the real one lacks, and can choose the wrong order."], "values": {"formation_energy_eV_per_atom": -0.527, "energy_above_hull_meV_per_atom": 106, "cohesive_energy_eV_per_atom": 5.66, "band_gap_eV": 0.0, "states_at_fermi_level_per_eV_per_atom": 0.77, "unenhanced_sommerfeld_coefficient_mJ_per_K2_per_mol_of_atoms": 1.81, "density_g_per_cm3": 5.83, "volume_Å3_per_atom": 17.56, "magnetic_order": "ferromagnetic", "kind_of_order_is_decided_in_this_method": true, "net_moment_μB_per_formula_unit": 2.83, "dimensions_of_bonding": 3, "is_polar": false, "nearest_neighbours_Å": {"Zr–N": 2.32, "Ti–Ti": 2.7}, "neighbours": {"Zr": "2 N at 2.32 Å (145° apart), 6 Ti (2 at 2.98, 2 at 3.29 and 2 at 3.31 Å) and 8 Zr (4 at 3.20 and 4 at 3.37 Å)", "Ti1": "6 Ti at 2.70 Å and 6 Zr at 3.29 Å [icosahedron]", "Ti2": "6 Ti (3 at 2.70 and 3 at 2.91 Å) and 6 Zr (3 at 2.98 and 3 at 3.31 Å)", "N": "6 Zr at 2.32 Å [NZr₆ octahedron]"}, "lowest_mixture_of_other_formulas": [{"formula": "ZrTi2N", "space_group": "Cmmm", "share_of_atoms": 0.571, "formation_energy_eV_per_atom": -1.107, "structure_is_from": "Alexandria"}, {"formula": "Zr", "share_of_atoms": 0.286}, {"formula": "Ti", "share_of_atoms": 0.143}], "energy_above_that_mixture_meV_per_atom": 106}, "structure": {"origin_choice": 2, "cell": {"a": 12.529}, "sites": [["Zr", "48f", 0.4444, 0.125, 0.125], ["Ti", "16c", 0, 0, 0], ["Ti", "32e", 0.207, 0.207, 0.207], ["N", "16d", 0.5, 0.5, 0.5]], "relaxed_in": "r²SCAN", "before_relaxation": {"source": "a calculated one from the Alexandria database", "space_group": "Fd-3m", "origin_choice": 2, "cell": {"a": 12.534}, "sites": [["Zr", "48f", 0.4433, 0.125, 0.125], ["Ti", "16c", 0, 0, 0], ["Ti", "32e", 0.2072, 0.2072, 0.2072], ["N", "16d", 0.5, 0.5, 0.5]]}}, "run_times": {"relaxation_and_ground_state": ["The learned potential PET-MAD, first guess at the structure, which DFT may not use (28 atoms): 14 s on 4 vCPUs (AMD EPYC).", "r²SCAN single point, 11 runs: from 13 s (28 atoms, 3×3×3 k-mesh, spin-polarised) to 3.9 min (28 atoms, 192 k-points, spin-polarised) on 4 vCPUs, summing to 19 min.", "r²SCAN relaxation (28 atoms, 5×5×5 k-mesh, spin-polarised, 6 steps): 69 s on 4 vCPUs (Intel Xeon 6975P-C).", "r²SCAN relaxation, 2 runs (28 atoms, 5×5×5 k-mesh, spin-polarised, 5 steps): 58 to 86 s each on 16 vCPUs (AMD EPYC).", "r²SCAN single point, 3 runs (28 atoms, 4×4×4 k-mesh, spin-polarised, light settings): 57 s to 3.7 min each on 4 vCPUs, summing to 5.6 min.", "r²SCAN single point with band energies (28 atoms, 6×6×6 k-mesh, bands at 32 k-points, spin-polarised): 4 s on one H100 GPU.", "Together these used 2.4 vCPU-hours and 4 s of an H100."]}}